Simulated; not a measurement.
{"formula": "Si3CCl7", "space_group": "C2/c", "property": "orbital make-up of the electronic states", "method": {"name": "r²SCAN+rVV10, with Löwdin's projections of the states", "program": "our DFT code", "known_error": "In our tests on 61 crystals, our DFT code and VASP agreed within 0.05 eV on a centre and 1 point on a share nine times in ten, but another choice of orbitals often changes a share by 10 to 60% of itself, and typically moves a centre by 0.1 eV, or by 0.3 for an early metal's d and 0.7 for a metal's p."}, "notes": ["Our DFT code projects the states on free atoms' orbitals, made orthogonal by Löwdin's method, and our own script averages over energy, so counts and shares are approximate.", "A shell's centre is the mean energy of the middle 80% of its filled states, over all its element's atoms, and its marks are the means around their 10% and 90% points. Its count includes its share of the bonds, so a formally empty shell has one too.", "Energies are from the valence-band top, and states are counted down to −17 eV. A shell may have gaps between its marks, so its centre is a mean and needn't be a level. Weight in a distant band can pull a mark far out, and the centre too.", "The shares of the highest filled and the lowest empty state are means over any states that are degenerate with them. Those within 0.3 eV can differ, since a flatter band nearby can outweigh that state.", "The rest of the states lies in shells that aren't named, such as most elements' outer s, or in no orbital, as between the atoms.", "The remaining notes are on the crystal's structure and ground state.", "In a crystal of molecules, the gap in r²SCAN+rVV10 was typically 35 to 45% narrower than by G₀W₀ in our tests."], "structure": {"cell": {"a": 15.439, "b": 8.462, "c": 16.89, "beta": 102.21}, "sites": [["Si", "8f", 0.045, 0.1851, 0.3161], ["Si", "8f", 0.0677, 0.4701, 0.2185], ["Si", "8f", 0.1305, 0.4905, 0.4127], ["C", "8f", 0.0521, 0.4106, 0.3237], ["Cl", "8f", 0.0121, 0.076, 0.1], ["Cl", "8f", 0.0972, 0.2967, 0.7133], ["Cl", "8f", 0.102, 0.2847, 0.9402], ["Cl", "8f", 0.1325, 0.3538, 0.512], ["Cl", "8f", 0.161, 0.3519, 0.1742], ["Cl", "8f", 0.1669, 0.0853, 0.3281], ["Cl", "8f", 0.2545, 0.4909, 0.3886]], "relaxed_in": "r²SCAN+rVV10", "starting_structure": "a calculated one from the Materials Project"}, "values": {"filled_shells": {"Si 3p": {"electrons_per_atom": 2.0, "centre_eV": null, "lower_mark_eV": null, "upper_mark_eV": -2.0}, "C 2p": {"electrons_per_atom": 3.8, "centre_eV": -3.2, "lower_mark_eV": null, "upper_mark_eV": -0.7}, "Cl 3p": {"electrons_per_atom": 5.3, "centre_eV": -2.29, "lower_mark_eV": -4.9, "upper_mark_eV": -0.9}}, "shares_within_0.3_eV_of_the_valence_band_top_percent": {"Cl 3p": 51, "Si 3p": 23, "C 2p": 16, "the rest": 10}, "shares_within_0.3_eV_of_the_conduction_band_bottom_percent": {"Si 3p": 50, "Cl 3p": 23, "C 2p": 3, "the rest": 24}, "shares_of_the_highest_filled_state_percent": {"Cl 3p": 52, "Si 3p": 23, "C 2p": 16, "the rest": 9}, "shares_of_the_lowest_empty_state_percent": {"Si 3p": 52, "Cl 3p": 22, "C 2p": 3, "the rest": 23}}, "ground_state": {"method": "r²SCAN+rVV10", "program": "our DFT code", "energy_above_hull_meV_per_atom": 67, "magnetic_order": "none"}, "notes_on_the_results": {"notes": ["Part of Si 3p lies far down, among the s bands, which pull its lower mark down to −15.0 eV, and can pull its centre too, which comes out at −6.83 eV, so neither is given as a value.", "Part of C 2p lies far down, among the s bands, which pull its lower mark down to −7.4 eV, so that isn't given as a value."]}, "run_times": {"this_property": ["Our DFT code, r²SCAN+rVV10 single point with density of states (44 atoms, 48 k-points, 256-point k-mesh for the density of states): 4.2 min on 16 vCPUs (Intel Xeon)."]}}